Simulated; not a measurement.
{"material": "I4₁md NbAs(001) on P2₁3 CoSi(100)", "family": "joints between two conductors", "design": {"substrate": "CoSi", "film": "NbAs", "fit": 1}, "method": "One abrupt interface between two stoichiometric slabs in vacuum, at 0 K, with the film strained to the substrate. Indices are on the axes of each space group's standard setting. Each crystal was relaxed beforehand in r²SCAN+rVV10 in VASP. The learned potential PET-MAD ranked its faces and endings, and with D3 chose the arrangement, and but for magnetic metals and some other magnets set the film's thinning and inner displacements and each slab's far face, which DFT holds as they are. On earlier builds of our DFT code (PAW, 480 eV, dipole correction), r²SCAN+rVV10 first relaxed up to 6 Å on each side of the interface, and the same atoms of each slab alone, for up to three pairs of endings. The reported pair is the one that then had the highest work of separation less the cost of its two cuts, which is the potential's less what the bare slabs gain in DFT. The (001) of NbAs is cut with its metal outermost. Wherever its bare slab's outer plane isn't yet wholly of As, the method starts that slab again with its outer bilayer slid and turned over, so that each Nb lies over an atom of As in the next bilayer, and each As over one of Nb. The film is then joined to the substrate again. PET-MAD, with D3, tries 48 placings of the two relaxed slabs as rigid bodies, and r²SCAN+rVV10 relaxes the best. That cell ends 0.71 J/m² above the first, so the first is reported. In the reported joined cell, NbAs's outer plane is still wholly of Nb. The other bare slab is the search's own, and may not be its lowest.", "check_against_measurements": {"summary": "The works were compared with published values for 30 pairs. The 6 pairs of solid elements, whose values rest on estimated surface energies, were 0.27 J/m² off (root mean square), but the 24 of a metal on a carbide, nitride or boride, mostly measured as liquid drops and then raised by 28% (the median by which the solid metals' calculated surface energies exceed their liquids' measured surface tensions), were 1.3 J/m² too high on average, and their differences hardly beat predicting none (1.15 against 1.26 J/m²). The work functions of 41 faces, nearly all of elements, were 0.31 eV off, and 0.11 eV too low on average. Works between other compounds, and the distance, are unchecked. About a fifth of the library was added after this comparison: most of its magnets, ordered alloys and semimetals, every crystal of over 24 atoms, and those with Pr, Nd or a noble gas.", "properties": {"work of separation": {"bar": "missed, with an error in a change of 1.18 J/m², against a bar of 0.45 and 1.44 for predicting no change", "least_change_taken_as_resolved": "1.45 J/m²"}, "contact potential": {"bar": "missed, with an error in a change of 0.41 eV, against a bar of 0.30 and 0.82 for predicting no change", "least_change_taken_as_resolved": "0.45 eV"}}}, "warnings": ["Nothing tests how far the two crystals would react in time, or whether this interface could be grown. Other faces, endings or oxygen contents can give very different values."], "caution": "Some of these results are doubtful; see the notes after them.", "substrate": {"formula": "CoSi", "space_group": "P2_13", "lattice_lengths_A": [4.376, 4.376, 4.376], "face": "(100)", "cells_in_the_ending": 1, "outer_planes_before_relaxing": "CoSi, CoSi at 0.9 Å, CoSi at 2.2 Å", "on_the_relaxed_bare_face": "each element's outermost atom lies at a depth of 0.0 Å for Si and 0.0 Å for Co", "bare_work_function_eV": 4.6}, "film": {"formula": "NbAs", "space_group": "I4_1md", "lattice_lengths_A": [3.454, 3.454, 11.718], "face": "(001)", "cells_in_the_ending": 1, "outer_planes_before_relaxing": "Nb, As at 1.0 Å, Nb at 2.9 Å", "on_the_relaxed_bare_face": "each element's outermost atom lies at a depth of 0.0 Å for As and 1.0 Å for Nb", "note": "The lattice lengths are the unstrained crystal's, and the bare levels the strained film's.", "bare_work_function_eV": 4.47}, "fit": "8 cells of NbAs(001) on 5 of CoSi(100), with [110] along [012], in 95.7 Å² and 184 atoms; the film is strained by +0.2% and +0.2% in the plane and +0.0% along its normal", "values": {"work_of_separation_J_per_m2": 2.18, "shortest_distance_across_A": 2.29, "contact_potential_eV": -0.13}, "standard_errors": {}, "definitions": {"work_of_separation_J_per_m2": "The energy to part the interface into two relaxed slabs, with the film still strained.", "shortest_distance_across_A": "The shortest distance between an atom of the substrate and one of the film.", "contact_potential_eV": "The film's work function less the substrate's, on the bare faces that join."}, "search": ["the learned potential PET-MAD, with D3's dispersion, relaxed 32 placings, and has a work of separation of 4.34 J/m² for this one, against its own bare slabs", "CoSi ends, before relaxing and in one cell of its face, in CoSi, CoSi at 0.9 Å, CoSi at 2.2 Å", "NbAs ends, before relaxing and in one cell of its face, in Nb, As at 1.0 Å, Nb at 2.9 Å"], "other_endings": [], "bonding": "shortest distance across 2.29 Å (Nb–Co, the film's atom first); contacts within 1.17 times their covalent radii and 0.7 Å of both atoms' shortest: Nb–Co 12.5 per nm² at 2.29–3.12 Å, Nb–Si 13.6 per nm² at 2.41–3.10 Å, As–Co 1.0 per nm² at 2.68 Å", "structure": {"cell_A": [[4.376, 8.752, 0.0], [-8.752, 4.376, 0.0], [0.0, 0.0, 38.4]], "symbols": "Co Si Si Co Co Si Si Co Co Si Si Co Co Si Si Co Co Si Si Co Co Si Si Co Co Si Si Co Co Si Si Co Co Si Si Co Co Si Si Co Co Si Si Co Co Si Si Co Co Si Si Co Co Si Si Co Co Si Si Co Co Si Si Co Co Si Si Co Co Si Si Co Co Si Si Co Co Si Si Co Co Si Si Co Co Si Si Co Co Si Si Co Co Si Si Co Co Si Si Co Co Si Si Co Co Si Si Co Co Si Si Co Co Si Si Co Co Si Si Co As Nb As Nb As Nb As Nb As Nb As Nb As Nb As Nb As Nb As Nb As Nb As Nb As Nb As Nb As Nb As Nb As Nb As Nb As Nb As Nb As Nb As Nb As Nb As Nb As Nb As Nb As Nb As Nb As Nb As Nb As Nb As Nb", "substrate_atoms": 120, "positions_from_the_learned_potential_A": [[-3.9, 6.13, 7.61], [-1.71, 6.94, 7.54], [-3.96, 8.32, 8.18], [-1.73, 4.79, 8.41], [-2.64, 7.03, 9.69], [-0.41, 6.15, 9.68], [-2.61, 4.78, 10.5], [-0.46, 8.28, 10.58], [-3.92, 6.1, 11.83], [-1.78, 6.97, 11.87], [-3.97, 8.34, 12.68], [-1.73, 4.83, 12.73], [-2.64, 7.02, 14.0], [-0.41, 6.15, 14.05], [-2.59, 4.78, 14.86], [-0.45, 8.29, 14.91], [-3.91, 6.09, 16.17], [-1.77, 6.98, 16.25], [-3.95, 8.33, 17.02], [-1.73, 4.85, 17.05], [-2.65, 7.0, 18.36], [-0.41, 6.16, 18.52], [-2.61, 4.82, 19.17], [-0.55, 8.36, 19.12], [-3.9, 10.51, 7.61], [-1.71, 11.31, 7.54], [-3.96, 12.69, 8.18], [-1.73, 9.17, 8.41], [-2.64, 11.4, 9.69], [-0.41, 10.52, 9.68], [-2.61, 9.16, 10.5], [-4.84, 3.9, 10.58], [-3.92, 10.47, 11.83], [-1.78, 11.34, 11.87], [-3.97, 12.72, 12.68], [-1.73, 9.21, 12.73], [-2.64, 11.4, 14.0], [-0.41, 10.53, 14.05], [-2.6, 9.15, 14.85], [-4.83, 3.91, 14.91], [-3.92, 10.46, 16.15], [-1.76, 11.33, 16.21], [-3.97, 12.69, 17.01], [-1.75, 9.22, 17.03], [-2.65, 11.32, 18.28], [-0.44, 10.55, 18.53], [-2.7, 9.12, 19.28], [-4.85, 3.93, 19.34], [0.47, 1.76, 7.61], [-6.08, 6.94, 7.54], [0.42, 3.94, 8.18], [-6.11, 4.79, 8.41], [-7.01, 7.03, 9.69], [-4.78, 6.15, 9.68], [-6.98, 4.78, 10.5], [-4.84, 8.28, 10.58], [0.46, 1.72, 11.83], [-6.16, 6.97, 11.87], [0.41, 3.97, 12.68], [-6.11, 4.83, 12.73], [-7.02, 7.02, 14.0], [-4.79, 6.15, 14.05], [-6.97, 4.78, 14.85], [-4.84, 8.28, 14.9], [0.47, 1.7, 16.16], [-6.16, 6.98, 16.25], [0.41, 3.94, 17.05], [-6.07, 4.84, 17.03], [-7.07, 6.97, 18.39], [-4.84, 6.11, 18.55], [-7.05, 4.69, 19.01], [-4.83, 8.27, 19.11], [0.47, 6.13, 7.61], [2.67, 6.94, 7.54], [0.42, 8.32, 8.18], [-6.11, 9.17, 8.41], [1.74, 7.03, 9.69], [-4.78, 10.52, 9.68], [1.77, 4.78, 10.5], [3.92, 8.28, 10.58], [0.46, 6.1, 11.83], [2.6, 6.97, 11.87], [0.41, 8.34, 12.68], [-6.11, 9.21, 12.73], [1.73, 7.02, 14.0], [-4.79, 10.53, 14.05], [1.77, 4.78, 14.86], [3.91, 8.28, 14.91], [0.47, 6.1, 16.17], [2.59, 6.98, 16.25], [0.42, 8.35, 17.02], [-6.12, 9.2, 17.05], [1.72, 7.06, 18.36], [-4.81, 10.5, 18.46], [1.79, 4.85, 19.17], [3.94, 8.25, 19.24], [0.47, 10.51, 7.61], [-1.71, 2.56, 7.54], [-3.96, 3.94, 8.18], [2.64, 9.17, 8.41], [-2.64, 2.65, 9.69], [-0.41, 1.77, 9.68], [1.77, 9.16, 10.5], [-0.46, 3.9, 10.58], [0.46, 10.47, 11.83], [-1.78, 2.59, 11.87], [-3.97, 3.97, 12.68], [2.64, 9.21, 12.73], [-2.64, 2.64, 14.0], [-0.41, 1.78, 14.05], [1.78, 9.16, 14.87], [-0.45, 3.91, 14.91], [0.47, 10.48, 16.16], [-1.75, 2.59, 16.24], [-3.97, 3.98, 17.07], [2.67, 9.22, 17.1], [-2.67, 2.65, 18.32], [-0.46, 1.74, 18.7], [1.65, 9.26, 19.24], [-0.5, 3.95, 19.17], [2.3, 4.68, 30.86], [-4.26, 7.96, 29.94], [-4.81, 9.6, 27.94], [-5.9, 7.41, 26.97], [-4.26, 7.95, 25.02], [2.31, 4.67, 24.08], [1.71, 6.27, 22.15], [0.64, 4.03, 21.3], [0.11, 0.3, 30.86], [-6.45, 3.59, 29.94], [-7.0, 5.22, 27.94], [-3.71, 11.79, 26.97], [-6.44, 3.58, 25.02], [0.12, 0.28, 24.08], [-0.52, 1.9, 22.17], [2.83, 8.44, 21.37], [-0.98, 3.58, 30.86], [1.21, 2.49, 29.94], [0.66, 4.13, 27.94], [-0.43, 1.94, 26.97], [1.21, 2.48, 25.01], [-0.99, 3.59, 24.06], [-1.58, 5.22, 22.1], [-2.62, 3.01, 21.07], [-2.07, 6.86, 30.86], [0.11, 5.77, 29.94], [-0.43, 7.41, 27.94], [-1.53, 5.22, 26.97], [0.11, 5.77, 25.02], [-2.09, 6.86, 24.06], [-2.65, 8.49, 22.11], [-3.75, 6.31, 21.05], [1.21, 7.96, 30.86], [3.4, 6.87, 29.94], [2.85, 8.5, 27.94], [1.76, 6.32, 26.97], [3.4, 6.85, 25.01], [1.21, 7.97, 24.09], [0.62, 9.62, 22.14], [-0.43, 7.43, 21.21], [-4.26, 2.49, 30.86], [-2.07, 1.4, 29.94], [-2.62, 3.03, 27.94], [0.66, 9.6, 26.97], [-2.08, 1.41, 25.02], [-4.27, 2.51, 24.06], [-4.78, 4.12, 22.04], [-1.51, 10.65, 21.08], [-5.36, 5.77, 30.86], [-3.17, 4.68, 29.94], [-3.72, 6.32, 27.94], [-4.81, 4.13, 26.97], [-3.17, 4.68, 25.02], [-5.34, 5.76, 24.05], [-5.8, 7.47, 22.13], [-6.98, 5.32, 21.32], [-3.17, 10.15, 30.86], [-0.98, 9.06, 29.94], [-1.53, 10.69, 27.94], [-2.62, 8.5, 26.97], [-0.98, 9.05, 25.02], [-3.15, 10.14, 24.06], [-3.62, 11.8, 22.12], [-4.81, 9.7, 21.16]], "relaxed_positions_A": [[-3.9, 6.13, 7.61], [-1.71, 6.94, 7.54], [-3.96, 8.32, 8.18], [-1.73, 4.79, 8.41], [-2.64, 7.03, 9.69], [-0.41, 6.15, 9.68], [-2.61, 4.78, 10.5], [-0.46, 8.28, 10.58], [-3.92, 6.1, 11.83], [-1.78, 6.97, 11.87], [-3.97, 8.34, 12.68], [-1.73, 4.83, 12.73], [-2.64, 7.02, 14.0], [-0.41, 6.15, 14.05], [-2.6, 4.79, 14.86], [-0.45, 8.29, 14.91], [-3.91, 6.11, 16.2], [-1.77, 6.98, 16.26], [-3.95, 8.32, 17.05], [-1.74, 4.85, 17.07], [-2.64, 7.02, 18.42], [-0.41, 6.17, 18.52], [-2.6, 4.82, 19.2], [-0.55, 8.4, 19.17], [-3.9, 10.51, 7.61], [-1.71, 11.31, 7.54], [-3.96, 12.69, 8.18], [-1.73, 9.17, 8.41], [-2.64, 11.4, 9.69], [-0.41, 10.52, 9.68], [-2.61, 9.16, 10.5], [-4.84, 3.9, 10.58], [-3.92, 10.47, 11.83], [-1.78, 11.34, 11.87], [-3.97, 12.72, 12.68], [-1.73, 9.21, 12.73], [-2.64, 11.4, 14.0], [-0.41, 10.53, 14.05], [-2.6, 9.15, 14.86], [-4.82, 3.92, 14.91], [-3.92, 10.46, 16.19], [-1.76, 11.33, 16.22], [-3.96, 12.69, 17.01], [-1.75, 9.21, 17.08], [-2.66, 11.32, 18.31], [-0.43, 10.58, 18.56], [-2.74, 9.16, 19.31], [-4.88, 3.95, 19.41], [0.47, 1.76, 7.61], [-6.08, 6.94, 7.54], [0.42, 3.94, 8.18], [-6.11, 4.79, 8.41], [-7.01, 7.03, 9.69], [-4.78, 6.15, 9.68], [-6.98, 4.78, 10.5], [-4.84, 8.28, 10.58], [0.46, 1.72, 11.83], [-6.16, 6.97, 11.87], [0.41, 3.97, 12.68], [-6.11, 4.83, 12.73], [-7.02, 7.02, 14.0], [-4.79, 6.15, 14.05], [-6.97, 4.79, 14.86], [-4.84, 8.29, 14.91], [0.46, 1.71, 16.19], [-6.15, 6.98, 16.26], [0.4, 3.96, 17.06], [-6.07, 4.84, 17.05], [-7.07, 7.0, 18.42], [-4.85, 6.12, 18.57], [-7.07, 4.72, 19.0], [-4.86, 8.27, 19.16], [0.47, 6.13, 7.61], [2.67, 6.94, 7.54], [0.42, 8.32, 8.18], [-6.11, 9.17, 8.41], [1.74, 7.03, 9.69], [-4.78, 10.52, 9.68], [1.77, 4.78, 10.5], [3.92, 8.28, 10.58], [0.46, 6.1, 11.83], [2.6, 6.97, 11.87], [0.41, 8.34, 12.68], [-6.11, 9.21, 12.73], [1.73, 7.02, 14.0], [-4.79, 10.53, 14.05], [1.77, 4.78, 14.86], [3.91, 8.29, 14.91], [0.47, 6.1, 16.2], [2.59, 6.98, 16.26], [0.41, 8.36, 17.04], [-6.12, 9.2, 17.09], [1.72, 7.08, 18.39], [-4.81, 10.52, 18.49], [1.77, 4.86, 19.21], [3.94, 8.29, 19.27], [0.47, 10.51, 7.61], [-1.71, 2.56, 7.54], [-3.96, 3.94, 8.18], [2.64, 9.17, 8.41], [-2.64, 2.65, 9.69], [-0.41, 1.77, 9.68], [1.77, 9.16, 10.5], [-0.46, 3.9, 10.58], [0.46, 10.47, 11.83], [-1.78, 2.59, 11.87], [-3.97, 3.97, 12.68], [2.64, 9.21, 12.73], [-2.64, 2.64, 14.0], [-0.41, 1.78, 14.05], [1.78, 9.17, 14.87], [-0.45, 3.92, 14.91], [0.46, 10.49, 16.19], [-1.76, 2.6, 16.25], [-3.97, 3.98, 17.08], [2.66, 9.21, 17.11], [-2.68, 2.66, 18.38], [-0.44, 1.77, 18.6], [1.67, 9.28, 19.25], [-0.49, 3.97, 19.21], [2.29, 4.65, 30.94], [-4.27, 7.93, 30.02], [-4.82, 9.57, 28.02], [-5.91, 7.38, 27.05], [-4.27, 7.92, 25.1], [2.3, 4.64, 24.15], [1.69, 6.24, 22.21], [0.64, 4.0, 21.34], [0.1, 0.27, 30.94], [-6.46, 3.56, 30.02], [-7.01, 5.19, 28.02], [-3.72, 11.76, 27.05], [-6.45, 3.55, 25.09], [0.1, 0.25, 24.13], [-0.51, 1.87, 22.19], [2.79, 8.41, 21.4], [-0.99, 3.55, 30.94], [1.2, 2.46, 30.02], [0.65, 4.1, 28.02], [-0.44, 1.91, 27.05], [1.2, 2.45, 25.09], [-1.0, 3.55, 24.14], [-1.57, 5.17, 22.16], [-2.64, 3.0, 21.13], [-2.08, 6.83, 30.94], [0.1, 5.74, 30.02], [-0.44, 7.38, 28.02], [-1.54, 5.19, 27.05], [0.1, 5.74, 25.1], [-2.09, 6.82, 24.15], [-2.63, 8.46, 22.18], [-3.72, 6.28, 21.09], [1.2, 7.93, 30.94], [3.39, 6.84, 30.02], [2.84, 8.47, 28.02], [1.74, 6.29, 27.05], [3.39, 6.83, 25.09], [1.19, 7.94, 24.17], [0.59, 9.58, 22.18], [-0.46, 7.37, 21.21], [-4.27, 2.46, 30.94], [-2.08, 1.37, 30.02], [-2.63, 3.0, 28.02], [0.65, 9.57, 27.05], [-2.09, 1.37, 25.1], [-4.28, 2.47, 24.12], [-4.79, 4.1, 22.08], [-1.52, 10.63, 21.13], [-5.37, 5.74, 30.94], [-3.18, 4.65, 30.02], [-3.73, 6.28, 28.02], [-4.82, 4.1, 27.05], [-3.18, 4.64, 25.09], [-5.35, 5.74, 24.12], [-5.8, 7.43, 22.16], [-6.95, 5.28, 21.34], [-3.18, 10.12, 30.94], [-0.99, 9.02, 30.02], [-1.54, 10.66, 28.02], [-2.63, 8.47, 27.05], [-1.0, 9.03, 25.1], [-3.18, 10.12, 24.13], [-3.65, 11.79, 22.15], [-4.78, 9.66, 21.22]], "largest_force_eV_per_A": 0.044}, "notes_on_the_results": {"warnings": ["Alone, the slab of NbAs has rearranged, moving an atom of Nb by 2.1 Å. Its bare levels are that slab's, and the work is measured against it.", "The new slab is one more start, and not a search of the face's reconstructions, and the second joined cell is one more placing. A lower joined cell would have a higher work, and could have another line-up and dipole. The comparison with measurements had each search's own bare slabs and joined cell, so it doesn't test a work that is found this way."]}, "run_times": ["structure search with the learned potential PET-MAD and D3 (184 atoms): 245 s on 16 vCPUs (AMD EPYC).", "r²SCAN+rVV10 relaxation of a slab in our DFT code, 3 runs (64 to 184 atoms): 92 to 566 s each on 16 vCPUs (AMD EPYC, Intel Xeon).", "r²SCAN+rVV10 single point of a slab in our DFT code, 3 runs (64 to 184 atoms): 137 to 490 s each on 16 vCPUs (AMD EPYC, Intel Xeon).", "r²SCAN+rVV10 single point of a slab in our DFT code, 2 runs (184 atoms): 275 to 305 s each on 32 vCPUs (Intel Xeon).", "r²SCAN+rVV10 single point of a slab in our DFT code (120 atoms): 242 s on 16 vCPUs (Intel Xeon).", "r²SCAN+rVV10 single point of a slab in our DFT code, 2 runs (64 atoms): 175 to 279 s each on 8 vCPUs (Intel Xeon).", "r²SCAN+rVV10 relaxation of a slab in our DFT code (64 atoms): 197 s on 8 vCPUs (Intel Xeon).", "search of a film's placings with the learned potential PET-MAD and D3 (184 atoms): 52 s on 16 vCPUs (Intel Xeon).", "r²SCAN+rVV10 relaxation of a slab in our DFT code (184 atoms): 629 s on 16 vCPUs (AMD EPYC)."]}